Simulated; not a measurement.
{"formula": "La2CuMnO6", "space_group": "C2/m", "property": "band gap and magnetic moments under pressure", "method": {"name": "r²SCAN+U (U = 1.7 eV on Mn), from cells of slightly less and more volume with the shape and atoms relaxed, at 0 K", "program": "dft", "known_error": "In our tests of r²SCAN on nine mostly stiff crystals without moments, the gap's dE/d ln V was on average 1.0 eV from the measured one and its dE/dP 7 meV per GPa, though a soft crystal's error per GPa can be many times that, and those tests say nothing of a magnet's slopes."}, "notes": ["The remaining notes are on the crystal's structure and ground state.", "r²SCAN+U can choose the wrong magnetic order, or give one to a crystal that really has none."], "caution": "Some of these results are doubtful; see the notes after them.", "values": {"gap_slope_with_pressure_meV_per_GPa": -37.8, "gap_slope_with_log_volume_eV": 5.8, "least_direct_gap_slope_with_log_volume_eV": 5.06, "log_moment_slope_with_log_volume": 0.17, "hydrostatic_bulk_modulus_GPa": 153}, "structure": {"cell": {"a": 9.728, "b": 5.364, "c": 5.434, "beta": 123.65}, "sites": [["La", "4i", 0.2514, 0, 0.7604], ["Cu", "2a", 0, 0, 0], ["Mn", "2d", 0, 0.5, 0.5], ["O", "4i", 0.2716, 0, 0.3449], ["O", "8j", 0.0422, 0.2522, 0.7885]], "relaxed_in": "r²SCAN+U (U = 1.7 eV on Mn)", "starting_structure": "a calculated one from the Alexandria database"}, "ground_state": {"method": "r²SCAN+U", "program": "dft", "energy_above_hull_meV_per_atom": 0, "band_gap_eV": 0.38, "magnetic_order": "antiferromagnetic"}, "notes_on_the_results": {"notes": ["With 1% less and more volume (steps of 0.01 in ln V), and the shape and atoms relaxed, in the same magnetic order, the pressure changes by +1.58 and −1.49 GPa, which is a bulk modulus of 153 GPa. Each 1% of volume changes a by 0.45%, b by 0.24% and c by 0.19%, and the angles too.", "The r²SCAN+U gap changes by −59 meV when squeezed and by +57 meV when stretched, so dE/d ln V is 5.80 eV and dE/dP is −37.8 meV per GPa.", "The least direct gap changes by −51 meV when squeezed and by +50 meV when stretched, so its dE/d ln V is 5.06 eV and its dE/dP is −33.0 meV per GPa.", "The integral of the spin density's size, which is 0.44 μB per atom, changes by −0.17% when squeezed and by +0.17% when stretched, so d ln m/d ln V is 0.17.", "Its elastic constants didn't settle whether the structure is mechanically stable, and these results are for it with its symmetry kept.", "The remaining notes are on the crystal's structure and ground state.", "The crystal's relaxation began in space group R-3 with 10 atoms in the primitive cell, and didn't keep that symmetry.", "The crystal has moments on Cu, which has no U, and in our tests on such compounds the gap in r²SCAN+U was typically a third of HSE06's."]}, "run_times": {"this_property": ["r²SCAN+U relaxation in a fixed cell, 11 runs (20 atoms, 150 k-points, spin-polarised): from 34 s (3 steps) to 67 s (4 steps) on 16 vCPUs (AMD EPYC), summing to 8.9 min.", "r²SCAN+U single point with band energies, 3 runs (20 atoms, 150 k-points, spin-polarised): from 27 s to 32 s (both of those: bands at 63 k-points) on 16 vCPUs (AMD EPYC), summing to 89 s.", "Together these used 2.8 vCPU-hours."]}}